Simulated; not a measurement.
{"formula": "KLiPaSe3", "space_group": "Cmcm", "property": "magnetic ordering temperature, exchange couplings and magnons", "method": {"name": "r²SCAN+rVV10 fit to collinear orders' energies, with a classical Monte Carlo", "program": "The DFT code and UppASD 6.0.2", "known_error": "Our tests had too few crystals with such spins to give its error."}, "notes": ["The couplings are from the energies of collinear orders, with the relaxed crystal held. 12 runs were made, in cells of up to 24 atoms. The k-meshes have 32 to 81 points.", "The Curie–Weiss temperature is much rougher than an ordering temperature, and can have the wrong sign where couplings compete.", "With the same couplings, quantum spins S would have mean-field and Curie–Weiss temperatures (S + 1)/S times as large as these classical ones.", "The remaining notes are on the crystal's structure and ground state.", "Few compounds of Pa have been made, so a missing competing phase is likelier than usual.", "A partly filled 5f shell has several states in r²SCAN, and a calculation can end in one that is up to 0.1 eV per atom above the lowest, with another gap and another ranking of the magnetic orders.", "r²SCAN puts the filled 5f levels of protactinium too high and the empty ones too low, so the real gap may be much wider than r²SCAN's.", "With spin–orbit coupling a gap in r²SCAN+rVV10 is usually too narrow, so it needn't be nearer the real one than the gap without.", "r²SCAN+rVV10 can choose the wrong magnetic order, or give one to a crystal that really has none."], "caution": "Some of these results are doubtful; see the notes after them.", "values": {"neel_temperature_K": null}, "structure": {"cell": {"a": 4.257, "b": 14.027, "c": 10.996}, "sites": [["K", "4c", 0, 0.2572, 0.25], ["Li", "4c", 0, 0.5359, 0.25], ["Pa", "4a", 0, 0, 0], ["Se", "4c", 0, 0.9381, 0.25], ["Se", "8f", 0, 0.37, 0.5562]], "relaxed_in": "r²SCAN+rVV10", "starting_structure": "a calculated one from the Open Quantum Materials Database"}, "ground_state": {"method": "r²SCAN+rVV10", "program": "dft", "energy_above_hull_meV_per_atom": 0, "magnetic_order": "antiferromagnetic"}, "notes_on_the_results": {"notes": ["Because of the f moments of Pa, none of the figures below is given as a value.", "They are fitted to E = −Σ J e·e over pairs of unit vectors, so a positive J favours parallel spins. There are 4 couplings, out to 7.3 Å, which take in those of longer bonds. Of the couplings, 1 is too small to tell from none, and taken as none. The model lacks a coupling between spins two steps apart along a row of neighbours, at 8.5 Å, which no order in a merely doubled cell can show. The fit misses the energies by 0.04 meV per spin, where those energies span 3.5 meV per spin. So large a misfit could hide weak couplings that matter, so the results are rough. The spins are Pa 1.0 μB, by the orders' net moments. Spin–orbit coupling is left out, and the functional describes the f moments of Pa badly, so what follows may be far from the truth.", "The chief couplings in meV, each with the first atom's number of such neighbours and how their spins lie: Pa–Pa −0.91 (2 at 4.26 Å, opposed), −0.85 (2 at 5.50 Å, opposed), +0.04 (4 at 6.95 Å, parallel).", "All of one atom's couplings add up to: Pa +3.67 meV. In such a sum each counts as positive where it favours this order. In the model, parallel spins lie 3.5 meV per spin above this order, with the structure held.", "In the model this order is stable against every small turn, so no spiral, canting or other order lies lower. But the coupling that the model lacks, two steps along a row, can turn such an order into a spiral, and usually lowers the ordering temperature. So a spiral isn't ruled out for the crystal.", "In a classical Monte Carlo (UppASD) it orders at 6.0 K, against 14 K in mean field. In one direction its order has next to no stiffness, since its layers or chains are hardly coupled or since couplings cancel, and a lone layer or chain of such spins never quite orders. So the Monte Carlo's figure is only an estimate: the temperature at which the order spreads across the finite sample that was simulated, or across one of its layers. Whether and where the real crystal orders would depend on its anisotropy and on quantum fluctuations, which are left out. The Curie–Weiss temperature is −13 K for these classical spins.", "Magnons, by UppASD's linear spin-wave theory without anisotropy: their band is 7.6 meV wide, and long waves travel at 4.3 km/s in the fastest direction. The long waves' speed in the slowest direction couldn't be settled.", "The remaining notes are on the crystal's structure and ground state.", "The ground state's moments on protactinium are the spins alone, without the orbital moments that spin–orbit coupling brings. The real moments on protactinium, and their order, may be quite different, or they may vanish.", "The ground state's band edges weren't searched for again with spin–orbit coupling, so its gap with that may be too wide."]}, "run_times": {"this_property": ["r²SCAN+rVV10 single point, 12 runs (spin-polarised): from 13 s (24 atoms, 36 k-points) to 72 s (24 atoms, 32 k-points) on 16 vCPUs (Intel Xeon), summing to 5.4 min.", "UppASD, classical Heisenberg Monte Carlo temperature scan with the model's ground state and spin waves (4 spins and 16 couplings per cell, supercells of some thousands of spins): 23 s on 16 vCPUs (Intel Xeon).", "Together these used 93 vCPU-minutes."]}}